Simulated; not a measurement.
{"formula": "K2Ni(CO3)(PO4)", "space_group": "P2_1/m", "property": "relaxed structure and formation energy", "method": {"name": "r²SCAN+U (U = 2.4 eV on Ni)", "program": "dft", "known_error": "On oxides and halides with a U in our tests, it missed measured formation enthalpies by 0.03 eV per atom and volumes by 1% on average. Its competing phases and elements may have used any of our builds. Put on one zero, their energies agreed within 0.13 meV per atom in nine of ten, but about one magnetic run in fifty ended in another state."}, "notes": ["A learned potential took the relaxation's first steps, and DFT finished it. No distortion of lower symmetry was looked for, except any that an order of spins or orbitals brings, so the crystal may be unstable against one.", "The hull is built from a list of measured and predicted phases of these elements, in the same method. Most of those were relaxed by a learned potential and then loosely by DFT, which in a few left the potential's cell as it was.", "The energies of the metals with a U, and of O₂, F₂ and Cl₂, each have a shift that is fitted to measured formation enthalpies.", "A label such as O1 counts that element's sites, in the structure's order.", "The formation energy is relative to bcc K, Ni's fitted energy, graphite, black P (measured enthalpies usually start from red P or else from white P, which lies higher) and O₂'s fitted energy.", "Our list of phases has no other structure of this formula, so none was compared.", "Its gap is called direct or indirect in the zone of the magnetic cell, which is twice as large as the crystal's primitive cell and folds its bands.", "In our tests on oxides, the gap in r²SCAN with a U missed measured ones by 0.5 eV on average, and was about as often too wide as too narrow.", "r²SCAN+U can choose the wrong magnetic order, or give one to a crystal that really has none."], "caution": "Some of these results are doubtful; see the notes after them.", "structure": {"cell": {"a": 5.317, "b": 6.919, "c": 9.46, "beta": 91.72}, "sites": [["K", "4f", 0.2542, 0.0312, 0.2456], ["Ni", "2e", 0.2199, 0.25, 0.8588], ["C", "2e", 0.2628, 0.25, 0.6087], ["P", "2e", 0.7226, 0.25, 0.0708], ["O", "2e", 0.0501, 0.25, 0.6726], ["O", "2e", 0.2858, 0.25, 0.4798], ["O", "2e", 0.4363, 0.25, 0.0239], ["O", "2e", 0.4499, 0.25, 0.7008], ["O", "2e", 0.8828, 0.25, 0.9371], ["O", "4f", 0.2288, 0.5675, 0.8401]], "relaxed_in": "r²SCAN+U (U = 2.4 eV on Ni)", "before_relaxation": {"source": "a calculated one from the Materials Project", "space_group": "P2_1/m", "cell": {"a": 5.428, "b": 7.047, "c": 9.589, "beta": 90.29}, "sites": [["K", "4f", 0.2459, 0.0263, 0.2461], ["Ni", "2e", 0.2265, 0.25, 0.8591], ["C", "2e", 0.272, 0.25, 0.602], ["P", "2e", 0.7192, 0.25, 0.071], ["O", "2e", 0.0604, 0.25, 0.6648], ["O", "2e", 0.2941, 0.25, 0.4722], ["O", "2e", 0.4411, 0.25, 0.0256], ["O", "2e", 0.4591, 0.25, 0.6878], ["O", "2e", 0.8847, 0.25, 0.9405], ["O", "4f", 0.237, 0.5701, 0.8393]]}}, "values": {"formation_energy_eV_per_atom": -1.936, "energy_above_hull_meV_per_atom": 62, "band_gap_eV": 0.36, "gap_is_direct": true, "least_direct_gap_eV": 0.36, "density_g_per_cm3": 2.79, "volume_Å3_per_atom": 14.49, "magnetic_order": "antiferromagnetic", "kind_of_order_is_decided_in_this_method": true, "net_moment_μB_per_formula_unit": 0.0, "dimensions_of_bonding": 3, "is_polar": false, "nearest_neighbours_Å": {"C–O": 1.23, "P–O": 1.54, "Ni–O": 1.91, "K–O": 2.54}, "neighbours": {"K": "7 O at 2.54 to 2.90 Å", "Ni": "6 O (1 at 1.91, 3 at 1.96 and 2 at 2.20 Å) [NiO₆ octahedron, uneven bonds, angles 66 to 104°]", "C": "3 O (1 at 1.23 and 2 at 1.30 Å)", "P": "4 O (2 at 1.54, 1 at 1.55 and 1 at 1.57 Å)", "O1 and O4": "1 C at 1.30 Å, 1 Ni at 1.96 Å (C–O–Ni 92°) and 2 K at 2.54 to 2.66 Å", "O2": "1 C at 1.23 Å and 2 K at 2.68 Å", "O3 and O5": "1 P at 1.55 to 1.57 Å, 1 Ni at 1.91 to 1.96 Å (P–O–Ni 142 to 147°) and 2 K at 2.69 to 2.78 Å", "O6": "1 P at 1.54 Å, 1 Ni at 2.20 Å (P–O–Ni 141°) and 2 K at 2.68 and 2.90 Å"}, "shortest_distances_of_other_pairs_Å": {"Ni–C": 2.38, "K–K": 3.03, "K–Ni": 3.31}, "lowest_mixture_of_other_formulas": [{"formula": "K5P3O10", "space_group": "C2/c", "share_of_atoms": 0.375, "formation_energy_eV_per_atom": -2.537, "structure_is_by_analogy": true}, {"formula": "NiCO3", "space_group": "R-3c", "share_of_atoms": 0.312, "formation_energy_eV_per_atom": -1.506, "structure_is_from": "the Materials Project"}, {"formula": "K3Ni(CO3)(PO4)", "space_group": "Pmmn", "share_of_atoms": 0.271, "formation_energy_eV_per_atom": -2.129, "structure_is_from": "the Materials Project"}, {"formula": "O2", "share_of_atoms": 0.042}], "energy_above_that_mixture_meV_per_atom": 62}, "notes_on_the_results": {"notes": ["Through its 6 O, Ni shares an edge with 1 C, and corners with 4 P. Through its 3 O, C shares an edge with 1 Ni. Through its 4 O, P shares corners with 4 Ni. That count leaves out K.", "Occupations of the d shells' natural orbitals, out of 1 for each spin, with U = 2.4 eV on Ni: Ni, majority 1.00 × 3, 0.99, 0.75 and minority 1.00 × 3, 0.24, 0.15.", "The electrons with a U may settle in several states, and this is the lowest that a search found in this cell."]}, "run_times": {"relaxation_and_ground_state": ["The learned potential PET-OMat, first guess at the structure, which DFT may not use (24 atoms): 13 s on 4 vCPUs (AMD EPYC).", "r²SCAN+U single point, 19 runs (spin-polarised): from 6 s (48 atoms, 8 k-points, light settings) to 61 s (48 atoms, 36 k-points, light settings) on 16 vCPUs, summing to 9.5 min.", "r²SCAN+U single point (24 atoms, 48 k-points, light settings): 24 s on 4 vCPUs (Intel Xeon).", "r²SCAN+U search for the lowest filling of the orbitals (24 atoms, 8 k-points, spin-polarised, light settings): 2.9 min on 4 vCPUs (Intel Xeon).", "r²SCAN+U search for the lowest filling of the orbitals (48 atoms, 4 k-points, spin-polarised, light settings): 8 s on 16 vCPUs (AMD EPYC).", "r²SCAN+U relaxation (24 atoms, 120 k-points, spin-polarised, 8 steps): 69 s on 16 vCPUs (Intel Xeon).", "r²SCAN+U single point with band energies, 2 runs (48 atoms, 60 k-points, spin-polarised): 1.8 min (bands at 30 k-points) and 4.5 min (bands at 130 k-points) on 16 vCPUs (Intel Xeon).", "Together these used 4.8 vCPU-hours."]}}